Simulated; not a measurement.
{"material": "amorphous Si₆₅N₂₅H₁₀ at 2.596 g/cm³", "nominal_atomic_percent": {"H": 10.0, "N": 25.0, "Si": 65.0}, "how_its_cells_were_made": "Learned potentials (NEPs) cooled 6 melts of about 108 atoms (starting temperature 3200 to 3500 K) at 7 to 7.7 K/ps, at the stated density. Of several coolings of each, the amorphous one of lowest energy was annealed by the learned potential PET-MAD. The amorphous ones were 6 from NEP89. VASP, in r²SCAN+rVV10 without spin, then relaxed each glass's atoms at 0 K. Springs hindered gas molecules from forming while it was hot. The density is an input. So fast a quench leaves far more dangling bonds than a real film has, and the composition may really crystallise or unmix.", "cells": 6, "density": {"method": "It's an input.", "g_per_cm3": 2.6}, "pressure": {"method": "The static pressure at that density, in r²SCAN+rVV10 by our DFT code.", "known_error": "It was within 1.5 GPa of VASP's in 19 films. It depends on the quench, and isn't a prediction of a deposited film's stress.", "gpa": 2.9}, "thermal_conductivity": {"method": "Calculated by the harmonic theory of Allen and Feldman, in r²SCAN+rVV10 without spin, by our plane-wave PAW DFT code. That relaxed each cell's atoms again at its volume, to 0.003 eV/Å, and found its force constants by perturbation theory, at 500 eV and the k-point (¼, ¼, ¼). They were interpolated to 4×4×4 wavevectors, with the long-ranged forces of the Born charges. Those forces are left out in cells 2, 3, 4 and 5, and the levels there are smeared by 0.05 eV. A mode's diffusivity sums its couplings to the others by the heat flux, and we gave that sum's delta function a Gaussian's standard deviation of 1.3 to 1.4 meV, which is four spacings of the lower half of the modes. The modes have Bose–Einstein statistics, and the structure is frozen at every temperature. Anharmonicity, the long free paths of sound waves, any electrons' heat and a film's interfaces are left out.", "known_error": "It failed its check, and can read far too low. For 17 films of silicon nitride, silicon and carbon at room temperature, it gave a median 0.7 of the measured value, and 0.4 to 1.0 for eight in ten. It told them apart no better than one constant does. Hydrogenated silicon came out at a third of the measured value, and a bulk diamond-like carbon at under a tenth. Three carbon films read 0.8 to 1.5 at room temperature, and 0.4 to 0.9 at 100 K.", "numerical_tests": "In tests on ten networks' cells, more k-points moved the value at 300 K by 1% or less, and the Born charges' forces by up to 3%. Twice the atoms raised silicon's by 11%. VASP's force constants, with our own sum, agreed within about 1% in one cell.", "cautions": ["Some of these results are doubtful; see the notes after them."], "at_300_k_w_per_m_k": 0.806, "its_standard_error_over_the_cells": 0.01, "by_cell_at_300_k_w_per_m_k": {"1": 0.786, "2": 0.781, "3": 0.847, "4": 0.795, "5": 0.806, "6": 0.822}, "thermal_diffusivity_at_300_k_mm2_per_s": 0.421, "by_temperature_w_per_m_k": {"100 K": 0.412, "150 K": 0.581, "200 K": 0.689, "250 K": 0.759, "300 K": 0.806, "400 K": 0.863, "500 K": 0.893, "600 K": 0.911}, "notes_on_the_results": {"cautions": ["In every cell, halving or doubling the Gaussian changes the value at 100 K by 11 to 15%.", "Cell 4: Its response to a field was very uneven, or off by over 10% by the program's estimate, so it was run again without the field.", "Cell 5: Its response to a field was very uneven, or off by over 10% by the program's estimate, so it was run again without the field."]}}, "minimum_thermal_conductivity": {"method": "Cahill and Pohl's formula, for comparison, with the speeds of sound from Voigt's averages of VASP's r²SCAN+rVV10 elastic constants. For those a learned potential proposed how the ions follow a strain.", "known_error": "For 17 films, the value at 300 K was a median 0.75 of the measured one, and 0.55 to 1.5 for eight in ten. It told them apart no better than one constant does.", "longitudinal_and_transverse_speeds_km_per_s": [8.38, 4.73], "at_300_k_w_per_m_k": 1.3, "at_high_temperature_w_per_m_k": 1.7}, "thermodynamics": {"method": "Our harmonic sums over the same r²SCAN+rVV10 modes of our DFT code, at constant volume.", "known_error": "They weren't checked against measurements. They leave out anharmonicity, expansion, the glass transition and the configurational entropy.", "heat_capacity_j_per_g_k": {"100 K": 0.243, "150 K": 0.406, "200 K": 0.543, "250 K": 0.652, "300 K": 0.737, "400 K": 0.855, "500 K": 0.93, "600 K": 0.979}, "vibrational_entropy_at_300_k_j_per_k_and_mole_of_atoms": 14.3, "zero_point_energy_mev_per_atom": 97.4}, "vibrations": {"method": "Our sums over the same harmonic r²SCAN+rVV10 modes and Allen–Feldman diffusivities of our DFT code, with the cells pooled. A participation ratio is 1 where all atoms share a mode's energy equally.", "known_error": "They weren't checked against measurements. In four cells of various glasses, VASP's wavenumbers agreed within about 5 cm⁻¹ (root mean square). So small a cell describes the lowest band poorly, and overstates a localised mode's participation ratio.", "columns": ["per cent of the modes", "their mean diffusivity in mm²/s", "per cent of the conductivity at 300 K", "their mean participation ratio at Γ", "per cent of the infrared intensity at Γ, by the Born charges of cells 1 and 6"], "by_wavenumber_per_cm": {"0 to 200": [17.8, 0.738, 46.7, 0.38, 1.3], "200 to 400": [27.2, 0.472, 39.8, 0.44, 4.3], "400 to 600": [25.5, 0.184, 11.4, 0.29, 10.7], "600 to 800": [9.9, 0.062, 1.0, 0.11, 24.9], "800 to 1000": [13.9, 0.073, 1.0, 0.11, 48.0], "1000 to 1200": [2.4, 0.029, 0.0, 0.05, 4.6], "1600 to 1800": [0.2, 0.001, 0.0, 0.01, 1.3], "1800 to 2000": [0.3, 0.037, 0.0, 0.01, 0.0], "2000 to 2200": [1.4, 0.0, 0.0, 0.01, 3.2], "2200 to 2400": [1.4, 0.0, 0.0, 0.01, 1.7], "3200 to 3400": [0.1, 0.0, 0.0, 0.01, 0.0]}}, "run_times": ["r²SCAN+rVV10 relaxation, perturbation theory with a field and Allen–Feldman sums in our DFT code, 4 runs (108 to 109 atoms): 796 to 1,046 s each on 16 vCPUs (AMD EPYC).", "r²SCAN+rVV10 relaxation, perturbation theory and Allen–Feldman sums in our DFT code, 4 runs (108 to 109 atoms): 604 to 682 s each on 16 vCPUs (AMD EPYC)."]}